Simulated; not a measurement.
{"formula": "Ba2Ce3O8", "space_group": "C2/m", "property": "electric field gradients and quadrupole couplings", "method": {"name": "r²SCAN", "program": "dft", "known_error": "In our tests on 74 crystals, 83 quadrupole couplings of various elements lay typically 10% from the measured ones, and within 25% four times in five, though small ones can be far off."}, "notes": ["The gradients are for atoms at rest. Vzz is the tensor's principal value of largest size. A coupling is the size of eQVzz/h, for the isotope's tabulated quadrupole moment Q (Stone, IAEA, INDC(NDS)-0833, 2021). A site's number counts its element's sites in the structure's order.", "Spin–orbit coupling is left out, which can move the gradients at and beside Ce. In our tests it moved some heavy elements' by next to nothing, and Bi's in Bi₂Se₃ by over half.", "The remaining notes are on the crystal's structure and ground state.", "The gap in r²SCAN is typically 20 to 30% too narrow, by our tests."], "values": {"sites": {"Ba": {"Vzz_1e21_V_per_m2": -5.0, "asymmetry": 0.18, "isotope": "137Ba", "quadrupole_coupling_size_MHz": 28.5, "highest_NQR_line_MHz": 14.3}, "Ce1": {"Vzz_1e21_V_per_m2": -26.0, "asymmetry": 0.55}, "Ce2": {"Vzz_1e21_V_per_m2": 22.3, "asymmetry": 0.54}, "O1": {"Vzz_1e21_V_per_m2": 0.72, "asymmetry": 0.65, "Vzz_axis": "along b", "isotope": "17O", "quadrupole_coupling_size_MHz": 0.448, "highest_NQR_line_MHz": 0.126}, "O2": {"Vzz_1e21_V_per_m2": 0.76, "asymmetry": 0.07, "Vzz_axis": "at 81° to its shortest bond (to Ce)", "isotope": "17O", "quadrupole_coupling_size_MHz": 0.473, "highest_NQR_line_MHz": 0.142}, "O3": {"Vzz_1e21_V_per_m2": 0.81, "asymmetry": 0.74, "Vzz_axis": "at 71° to its shortest bond (to Ce)", "isotope": "17O", "quadrupole_coupling_size_MHz": 0.502, "highest_NQR_line_MHz": 0.139}}}, "structure": {"cell": {"a": 12.433, "b": 7.191, "c": 6.015, "beta": 111.95}, "sites": [["Ba", "4i", 0.288, 0, 0.8487], ["Ce", "2a", 0, 0, 0], ["Ce", "4h", 0, 0.2588, 0.5], ["O", "4i", 0.093, 0, 0.4097], ["O", "4i", 0.4014, 0, 0.5495], ["O", "8j", 0.1041, 0.211, 0.8895]], "relaxed_in": "r²SCAN", "starting_structure": "a calculated one from the Alexandria database"}, "ground_state": {"method": "r²SCAN", "program": "dft", "energy_above_hull_meV_per_atom": 89, "magnetic_order": "none"}, "notes_on_the_results": {"notes": ["By Löwdin's projections, O1's p orbital along the axis of Vzz holds 1.60 electrons, and the two across it 1.62 each on average; O2's p orbital along the axis of Vzz holds 1.64 electrons, and the two across it 1.60 each on average; O3's p orbital along the axis of Vzz holds 1.62 electrons, and the two across it 1.62 each on average. These counts move charge from anions to cations, so they compare only between sites with like neighbours, and to about 0.03 electron. In our tests an imbalance of under 0.2 electron followed the gradient poorly."]}, "run_times": {"this_property": ["r²SCAN single point with electric field gradients (13 atoms, 162 k-points): 66 s on 4 vCPUs (Intel Xeon).", "r²SCAN single point (13 atoms, 162 k-points): 70 s on 4 vCPUs (Intel Xeon).", "Together these used 9.1 vCPU-minutes."]}}